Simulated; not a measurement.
{"formula": "KNaTlF5", "space_group": "C2/c", "property": "relaxed structure and formation energy", "method": {"name": "r²SCAN", "program": "our DFT code", "known_error": "On oxides and halides in our tests, it missed measured formation enthalpies by 0.07 eV per atom and volumes by 1% on average. Its competing phases and elements may have used any of our builds. Put on one zero, their energies agreed within 0.13 meV per atom in nine of ten, but about one magnetic run in fifty ended in another state."}, "notes": ["A learned potential took the relaxation's first steps, and DFT finished it. No distortion of lower symmetry was looked for, except any that an order of spins or orbitals brings, so the crystal may be unstable against one.", "The values with spin–orbit coupling rest on a further run, with no atom moved. All the others leave it out. In our tests on six compounds, our DFT code and VASP differed by 0.01 eV per atom on average in the coupling's effect on the formation energy.", "The hull is built from a list of measured and predicted phases of these elements, in the same method. Most of those were relaxed by a learned potential and then loosely by DFT, which in a few left the potential's cell as it was.", "Without spin–orbit coupling, which lowers free atoms of Tl, Pb, Bi and Po, the cohesive energy is too high.", "A label such as F1 counts that element's sites, in the structure's order.", "The formation energy is relative to bcc K, bcc Na, hcp Tl and F₂ molecules.", "Our list of phases has no other structure of this formula, so none was compared.", "The gap of a halide in r²SCAN is typically 25 to 35% too narrow, by our tests."], "values": {"formation_energy_eV_per_atom": -2.51, "energy_above_hull_meV_per_atom": 54, "cohesive_energy_eV_per_atom": 3.56, "band_gap_eV": 3.91, "gap_is_direct": false, "least_direct_gap_eV": 4.0, "density_g_per_cm3": 4.22, "volume_Å3_per_atom": 17.77, "magnetic_order": "none", "formation_energy_with_spin_orbit_eV_per_atom": -2.494, "band_gap_with_spin_orbit_eV": 3.89, "least_direct_gap_with_spin_orbit_eV": 3.98, "dimensions_of_bonding": 3, "is_polar": false, "nearest_neighbours_Å": {"Tl–F": 2.15, "Na–F": 2.16, "K–F": 2.66}, "neighbours": {"K": "9 F (5 at 2.66 to 2.79 and 4 at 3.17 to 3.37 Å)", "Na": "4 F (2 at 2.16 and 2 at 2.18 Å) [NaF₄ tetrahedron, angles 96 to 125°]", "Tl": "6 F (4 at 2.15 and 2 at 2.22 Å) [TlF₆ octahedron, angles 83 to 97°]", "F1": "2 Tl at 2.22 Å (131° apart) and 1 K at 2.68 Å", "F2": "1 Tl at 2.15 Å, 1 Na at 2.16 Å and 2 K at 2.66 and 3.17 Å", "F3": "1 Tl at 2.15 Å, 1 Na at 2.18 Å and 2 K at 2.79 and 3.37 Å"}, "shortest_distances_of_other_pairs_Å": {"K–Na": 3.55, "K–Tl": 3.83, "Na–Tl": 3.93}, "lowest_mixture_of_other_formulas": [{"formula": "K2TlF5", "space_group": "Pnma", "share_of_atoms": 0.5, "formation_energy_eV_per_atom": -2.596, "structure_is_from": "Alexandria"}, {"formula": "Na2TlF5", "space_group": "Pnma", "share_of_atoms": 0.5, "formation_energy_eV_per_atom": -2.532, "structure_is_by_analogy": true}], "energy_above_that_mixture_meV_per_atom": 54}, "structure": {"cell": {"a": 7.053, "b": 10.54, "c": 8.089, "beta": 108.96}, "sites": [["K", "4e", 0, 0.3419, 0.25], ["Na", "4e", 0, 0.6787, 0.25], ["Tl", "4a", 0, 0, 0], ["F", "4e", 0, 0.0876, 0.25], ["F", "8f", 0.1064, 0.184, 0.6026], ["F", "8f", 0.191, 0.449, 0.945]], "relaxed_in": "r²SCAN", "before_relaxation": {"source": "a calculated one from the Alexandria database", "space_group": "C2/c", "cell": {"a": 7.143, "b": 10.705, "c": 8.254, "beta": 108.88}, "sites": [["K", "4e", 0, 0.341, 0.25], ["Na", "4e", 0, 0.6804, 0.25], ["Tl", "4a", 0, 0, 0], ["F", "4e", 0, 0.0861, 0.25], ["F", "8f", 0.1066, 0.1837, 0.6018], ["F", "8f", 0.1907, 0.4483, 0.9426]]}}, "notes_on_the_results": {"notes": ["Through its 4 F, Na shares corners with 4 Tl. Through its 6 F, Tl shares corners with 4 Na and 2 Tl (Tl–F–Tl 131°). That count leaves out K.", "No moments survive from a start with parallel spins.", "The band gap is indirect, from the zone-boundary point k = (0.5, 0.5, 0) to Γ. The least direct gap lies at Γ. Here k is in the reciprocal axes of the conventional cell."]}, "run_times": {"relaxation_and_ground_state": ["The learned potential PET-MAD, first guess at the structure, which DFT may not use (16 atoms): 16 s on 4 vCPUs (AMD EPYC).", "Our DFT code, r²SCAN single point, 2 runs (16 atoms): 11 s (3×3×3 k-mesh) and 30 s (45 k-points, spin-polarised) on 4 vCPUs (Intel Xeon).", "Our DFT code, r²SCAN single point (16 atoms, 180 k-points): 6 s on 16 vCPUs (AMD EPYC).", "Our DFT code, r²SCAN relaxation (16 atoms, 45 k-points, 8 steps): 10 s on 16 vCPUs (Intel Xeon).", "Our DFT code, r²SCAN single point with band energies (16 atoms, 30 k-points, bands at 76 k-points): 14 s on 16 vCPUs (Intel Xeon).", "Our DFT code, r²SCAN single point with band energies (16 atoms, 30 k-points, bands at 34 k-points): 14 s on 4 vCPUs (Intel Xeon).", "Our DFT code, r²SCAN+SOC single point with band energies (16 atoms, 3×3×3 k-mesh, bands at 11 k-points): 11 s on 16 vCPUs (Intel Xeon).", "Together these used 16 vCPU-minutes."]}}